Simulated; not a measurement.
{"formula": "Hf6NbRh5", "space_group": "Immm", "property": "plasma frequency and Fermi velocity", "method": {"name": "r²SCAN", "program": "The DFT code and BoltzTraP2 26.3.1", "known_error": "In our tests on 28 metals, its plasma frequencies missed the measured ones by 13% in the median and were mostly too high, most of all in the magnets Fe and FeSn, at 1.7 and 2.6 times the measured."}, "notes": ["BoltzTraP2 interpolated the bands from 3112 irreducible k-points. The sums over the Fermi surface are at 300 K, without spin–orbit coupling. The plasma frequency is Drude's, unscreened. All electrons are taken to have one mean free path λ, which isn't calculated. Correlations that make electrons heavier are left out."], "structure": {"cell": {"a": 4.578, "b": 6.665, "c": 13.72}, "sites": [["Hf", "4g", 0, 0.2507, 0], ["Hf", "8l", 0, 0.2497, 0.3327], ["Nb", "2b", 0, 0.5, 0.5], ["Rh", "2c", 0.5, 0.5, 0], ["Rh", "4i", 0, 0, 0.1697], ["Rh", "4j", 0.5, 0, 0.3322]], "relaxed_in": "r²SCAN", "starting_structure": "a calculated one from the Alexandria database"}, "values": {"plasma_frequency_eV": 3.72, "rms_fermi_velocity_1e5_m_per_s": 3.66, "resistivity_times_mean_free_path_1e-16_ohm_m2": 14.1, "lowest_plasma_frequency_eV": 3.23, "highest_plasma_frequency_eV": 4.37, "resistivity_times_mean_free_path_along_best_axis_1e-16_ohm_m2": 11.2, "resistivity_times_mean_free_path_along_worst_axis_1e-16_ohm_m2": 17.6}, "ground_state": {"method": "r²SCAN", "program": "dft", "energy_above_hull_meV_per_atom": 30, "magnetic_order": "none"}, "notes_on_the_results": {"notes": ["The plasma frequency is 4.37 eV along b, 3.47 along a and 3.23 along c, with a root mean square of 3.72. On their own k-mesh, these sums have 0.69 states per eV and atom at the Fermi level.", "The resistivity times λ is 11.2 × 10⁻¹⁶ Ω m² along b, 15.3 along a and 17.6 along c, with a harmonic mean of 14.1."]}, "run_times": {"this_property": ["r²SCAN single point with band energies, 12 runs (12 atoms, 192 k-points): from 14 s (bands at 66 k-points) to 52 s (bands at 1,038 k-points) on 16 vCPUs (AMD EPYC), summing to 6.9 min.", "BoltzTraP2, band interpolation and Boltzmann transport, 5 runs (12 atoms, 9 bands): from 4 s (66 irreducible k-points) to 59 s (3,112 irreducible k-points) on 4 vCPUs (AMD EPYC), summing to 81 s.", "Together these used 1.9 vCPU-hours."]}}